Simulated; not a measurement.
{"conductor": "W (bcc)", "boundary": "Σ3 (111)[1-10] symmetric tilt boundary", "disorientation_deg": 60.0, "guest": "Si", "series": ["The resistance that guests add to the Σ3 (111)[1-10] symmetric tilt boundary of W (bcc)", "The resistance that Si adds to conductors' grain boundaries"], "method": "Landauer transmission at zero bias between two semi-infinite perfect crystals, from plane-wave PAW DFT in our DFT code, in r²SCAN, PBEsol, LAK (the meta-GGA of Lebeda, Aschebrock and Kümmel) and PBEsol+SOC (with spin–orbit coupling), all on one structure. The junction's potential comes from a slab of 54 atoms, with about 15 Å or more of each crystal, k-points that span 38 Å or more, a Gaussian smearing of 0.1 eV and no search for lower electronic states. Each crystal's potential comes from a bulk run of its own. The plane waves fade out smoothly around 330 eV in r²SCAN, 330 eV in PBEsol, 570 eV in LAK and 330 eV in PBEsol+SOC. The conductance per area, G, is averaged over the electrons' energies at 300 K, with the atoms at rest, and is summed over 1,355 inequivalent k-points in r²SCAN, which the program refined. With G₁ and G₂ the perfect crystals' ballistic conductances, the specific resistance is 1/G − (1/G₁ + 1/G₂)/2, a formula that takes the arriving electrons' directions to be randomised. 1 fΩ m² is 10⁻¹⁵ Ω m². Those sizes and methods are of the cell with 5.75 guests per nm². The clean boundary has the same cutoffs, in its own repeat.", "structure_found_by": "The clean boundary is flat, ordered and at 0 K. 3,312 trials on interatomic potentials, ranked by the learned potential PET-MAD, proposed its forms. r²SCAN relaxed the best in a periodic bicrystal, whose boundaries are about 14 Å apart, and this is the lowest that ended soundly, or the simplest that ties with it. It was then set between two perfect crystals at r²SCAN's lattice, which were held at the offset of that bicrystal's grains, and r²SCAN relaxed the 20 Å between them again, in a slab with about 7 Å or more of each. At 1.44 guests per nm², a learned potential proposed the guest's sites, r²SCAN relaxed 6 of them, and the lowest sound one was taken. Each denser cell starts from that site in a smaller repeat, with no new search, so it needn't be the lowest form at its coverage, and whether it would form wasn't calculated. Every cell was relaxed as a bicrystal with guests at one of its two boundaries, whose grains could part and slide, and then between perfect crystals as the clean one was. The guests are an ordered array, and not a random one. The dilute guest had no moment over 0.1 μB, so no cell has spin.", "tests": "On 15 ordered grain boundaries in 11 conductors, 25 Å of each crystal in the slab changed the resistance by at most 0.5%. Relaxing a region about 10 Å thicker around each of those boundaries changed its resistance by at most 2%. As a second code, SIESTA with TBtrans repeated 200 of our smaller ordered boundaries in PBEsol, on the same structures and by the same formula. Of those, 95 had a guest, and 183 were drawn at random. It gave no result on 2 more. Our DFT code's whole resistance differed from SIESTA's by a median 1.3%, and by at most 20%. In seven null tests, in which the guest was the host's own atom in a shaken supercell, the resistance came within 1.5% of the clean boundary's, and our margin for a real change is twice that. Without the refined run, what the guests add in the main method moved by a median 0.2% of the clean boundary's resistance, and by at most 3%, in 51 cells of 19 cases. A null test at copper's coherent twin was then 3.6% off, so without that run the margin is 7% at a boundary that reflects under a tenth.", "lab_check": "We found no usable measurement of what a known amount of an impurity adds to a boundary's resistance. On elemental metals' clean boundaries this method missed its lab check, as in earlier studies, since real polycrystals resisted up to several times as much.", "the_dilute_site": {"about": "In r²SCAN, PBEsol and RPBE, on r²SCAN's structures, scaled to each method's lattice, at a fixed length and at 0 K. A negative energy favours the boundary over the guest's lowest site in the bulk. In 20 tests, twice the area moved such an energy by about 0.04 eV on average (3 to 6% of the mean size), and by 0.2 eV at most. The lab check above isn't of these energies.", "sort": "an added atom", "distance_from_the_boundary's_plane_A": 0.0, "segregation_energy_eV": {"r²SCAN": -1.65, "PBEsol": -1.4, "RPBE": -1.44}}, "by_coverage": [{"guests_per_nm2": 1.44, "guests'_spacing_along_their_rows_and_between_those_A": [9.0, 7.7], "doubts": ["Some of these results are doubtful; see the notes after them."], "results": {"r²SCAN": {"specific_resistance_fOhm_m2": 1.39, "conductance_per_fOhm_m2": 0.389, "perfect_crystal's_ballistic_conductance_per_fOhm_m2": 0.845, "percent_of_channels_reflected": 54.0, "program's_estimate_of_the_k_sum's_error_in_the_conductance_percent": 1.0}, "PBEsol": {"specific_resistance_fOhm_m2": 1.29, "conductance_per_fOhm_m2": 0.4218, "perfect_crystal's_ballistic_conductance_per_fOhm_m2": 0.929, "percent_of_channels_reflected": 54.6, "program's_estimate_of_the_k_sum's_error_in_the_conductance_percent": 0.8}, "LAK": {"specific_resistance_fOhm_m2": 1.63, "conductance_per_fOhm_m2": 0.3346, "perfect_crystal's_ballistic_conductance_per_fOhm_m2": 0.737, "percent_of_channels_reflected": 54.6, "program's_estimate_of_the_k_sum's_error_in_the_conductance_percent": 1.0}, "PBEsol+SOC": {"specific_resistance_fOhm_m2": 1.31, "conductance_per_fOhm_m2": 0.3881, "perfect_crystal's_ballistic_conductance_per_fOhm_m2": 0.79, "percent_of_channels_reflected": 50.9, "program's_estimate_of_the_k_sum's_error_in_the_conductance_percent": 0.9}}, "clean_boundary's_specific_resistance_fOhm_m2": {"r²SCAN": 1.47, "PBEsol": 1.41, "LAK": 1.67, "PBEsol+SOC": 1.44}, "added_resistance_fOhm_m2": {"r²SCAN": -0.08, "PBEsol": -0.12, "LAK": -0.04, "PBEsol+SOC": -0.13}, "added_as_percent_of_the_clean": {"r²SCAN": -6, "PBEsol": -8, "LAK": -3, "PBEsol+SOC": -9}, "agreement": "The change is within our margin of 3% in some of the methods.", "in_r²SCAN": {"guest's_neighbours_within_1.25_times_its_shortest_bonds_A": {"W": [2.31, 2.31, 2.64, 2.64, 2.64, 2.87, 2.87, 2.87, 2.87, 2.87, 2.87]}, "widening_over_the_clean_boundary_A": 0.15, "grains'_slide_from_the_start_A": 0.0, "largest_change_in_a_distance_under_3.5_A_from_the_start_A": 0.03, "guest's_Bader_charge_e": -0.19}, "notes_on_the_results": {"doubts": ["The methods differ by more than twofold on what the guest adds, so its size is unsettled.", "In r²SCAN and PBEsol and LAK and PBEsol+SOC this cell or the clean one lacks the second, refined self-consistent run, so their difference is less sure."]}}, {"guests_per_nm2": 2.87, "guests'_spacing_along_their_rows_and_between_those_A": [4.5, 7.8], "doubts": ["Some of these results are doubtful; see the notes after them."], "results": {"r²SCAN": {"specific_resistance_fOhm_m2": 1.38, "conductance_per_fOhm_m2": 0.3896, "perfect_crystal's_ballistic_conductance_per_fOhm_m2": 0.844, "percent_of_channels_reflected": 53.8, "program's_estimate_of_the_k_sum's_error_in_the_conductance_percent": 0.7}, "PBEsol": {"specific_resistance_fOhm_m2": 1.3, "conductance_per_fOhm_m2": 0.4217, "perfect_crystal's_ballistic_conductance_per_fOhm_m2": 0.93, "percent_of_channels_reflected": 54.7, "program's_estimate_of_the_k_sum's_error_in_the_conductance_percent": 0.8}, "LAK": {"specific_resistance_fOhm_m2": 1.56, "conductance_per_fOhm_m2": 0.3424, "perfect_crystal's_ballistic_conductance_per_fOhm_m2": 0.737, "percent_of_channels_reflected": 53.5, "program's_estimate_of_the_k_sum's_error_in_the_conductance_percent": 0.6}, "PBEsol+SOC": {"specific_resistance_fOhm_m2": 1.38, "conductance_per_fOhm_m2": 0.3789, "perfect_crystal's_ballistic_conductance_per_fOhm_m2": 0.792, "percent_of_channels_reflected": 52.2, "program's_estimate_of_the_k_sum's_error_in_the_conductance_percent": 0.9}}, "clean_boundary's_specific_resistance_fOhm_m2": {"r²SCAN": 1.47, "PBEsol": 1.41, "LAK": 1.67, "PBEsol+SOC": 1.44}, "added_resistance_fOhm_m2": {"r²SCAN": -0.09, "PBEsol": -0.12, "LAK": -0.11, "PBEsol+SOC": -0.07}, "added_as_percent_of_the_clean": {"r²SCAN": -6, "PBEsol": -8, "LAK": -7, "PBEsol+SOC": -5}, "agreement": "All 4 methods with a value have it lower the resistance, by 5% to 8%.", "in_r²SCAN": {"guest's_neighbours_within_1.25_times_its_shortest_bonds_A": {"W": [2.33, 2.33, 2.63, 2.63, 2.63, 2.87, 2.87, 2.87, 2.87]}, "widening_over_the_clean_boundary_A": 0.29, "grains'_slide_from_the_start_A": 0.0, "largest_change_in_a_distance_under_3.5_A_from_the_start_A": 0.17, "guest's_Bader_charge_e": -0.25}, "notes_on_the_results": {"doubts": ["In r²SCAN and PBEsol and LAK and PBEsol+SOC this cell or the clean one lacks the second, refined self-consistent run, so their difference is less sure."]}}, {"guests_per_nm2": 5.75, "guests'_spacing_along_their_rows_and_between_those_A": [4.5, 3.9], "doubts": ["Some of these results are doubtful; see the notes after them."], "results": {"r²SCAN": {"specific_resistance_fOhm_m2": 2.07, "conductance_per_fOhm_m2": 0.3071, "perfect_crystal's_ballistic_conductance_per_fOhm_m2": 0.843, "percent_of_channels_reflected": 63.6, "program's_estimate_of_the_k_sum's_error_in_the_conductance_percent": 0.7}, "PBEsol": {"specific_resistance_fOhm_m2": 1.85, "conductance_per_fOhm_m2": 0.3414, "perfect_crystal's_ballistic_conductance_per_fOhm_m2": 0.929, "percent_of_channels_reflected": 63.3, "program's_estimate_of_the_k_sum's_error_in_the_conductance_percent": 0.8}, "LAK": {"specific_resistance_fOhm_m2": 2.27, "conductance_per_fOhm_m2": 0.276, "perfect_crystal's_ballistic_conductance_per_fOhm_m2": 0.737, "percent_of_channels_reflected": 62.5, "program's_estimate_of_the_k_sum's_error_in_the_conductance_percent": 0.9}, "PBEsol+SOC": {"specific_resistance_fOhm_m2": 2.14, "conductance_per_fOhm_m2": 0.2935, "perfect_crystal's_ballistic_conductance_per_fOhm_m2": 0.792, "percent_of_channels_reflected": 62.9, "program's_estimate_of_the_k_sum's_error_in_the_conductance_percent": 0.8}}, "clean_boundary's_specific_resistance_fOhm_m2": {"r²SCAN": 1.47, "PBEsol": 1.41, "LAK": 1.67, "PBEsol+SOC": 1.44}, "added_resistance_fOhm_m2": {"r²SCAN": 0.6, "PBEsol": 0.44, "LAK": 0.59, "PBEsol+SOC": 0.7}, "added_as_percent_of_the_clean": {"r²SCAN": 41, "PBEsol": 31, "LAK": 35, "PBEsol+SOC": 49}, "agreement": "All 4 methods with a value have it raise the resistance, by 31% to 49%.", "in_r²SCAN": {"guest's_neighbours_within_1.25_times_its_shortest_bonds_A": {"W": [2.39, 2.43, 2.56, 2.66, 2.66, 2.74, 2.74, 2.9, 2.9, 3.0]}, "widening_over_the_clean_boundary_A": 0.55, "grains'_slide_from_the_start_A": 0.47, "largest_change_in_a_distance_under_3.5_A_from_the_start_A": 0.7, "guest's_Bader_charge_e": -0.41}, "notes_on_the_results": {"doubts": ["From its start at the searched site the grains slid by 0.5 Å, and neighbours' distances changed by up to 0.7 Å. So the boundary has changed its form, and the added resistance includes that.", "In r²SCAN and PBEsol and LAK and PBEsol+SOC this cell or the clean one lacks the second, refined self-consistent run, so their difference is less sure."]}}], "the_boundary": {"about": "In r²SCAN, for the clean boundary in the periodic bicrystal. A bond joins atoms within 3.83 Å. An atom is disturbed if its neighbours lie, as a root mean square, over a tenth of the shortest bond from their places in either grain.", "lattice_constants_A": [3.169, 3.169, 3.169], "energy_J_m2": 2.584, "excess_volume_A3_per_A2": 0.36, "repeat's_area_A2": 17.4, "the_boundary's_plane_is": "a mirror", "disturbed_atoms_per_nm2": 28.7, "net_bonds_missing_per_nm2": 23.0, "shortest_distances_A": {"bicrystal": {"W–W": 2.49}, "bulk": {"W–W": 2.74}}}, "structure_at_5.75_guests_per_nm2": {"guest's_place_among_the_atoms_between_counted_from_0": 10, "repeat_in_the_plane_A": [[4.4816, 0.0, 0.0], [2.2408, 3.8812, 0.0]], "lower_crystal": {"fills_the_heights_below_A": 4.289, "vectors_A": [[2.2408, -3.8812, 0.0], [4.4816, 0.0, 0.0], [2.2408, -1.2937, 0.9148]], "atoms_A": [["W", 4.483, 2.588, 6.576]]}, "atoms_between_A": [["W", 2.243, 1.294, 4.738], ["W", 0.001, 0.001, 5.661], ["W", 4.484, 2.587, 6.561], ["W", 2.241, 1.295, 7.496], ["W", 0.003, -0.001, 8.403], ["W", 4.479, 2.59, 9.303], ["W", 2.248, 1.291, 10.237], ["W", 4.473, 0.006, 11.174], ["W", 4.489, 2.584, 11.975], ["W", 2.146, 1.349, 12.967], ["Si", 3.998, 2.867, 14.301], ["W", 4.053, 0.247, 14.744], ["W", 1.822, 1.535, 15.68], ["W", 4.07, 2.824, 16.73], ["W", 4.071, 0.236, 17.541], ["W", 1.829, 1.531, 18.477], ["W", 4.073, 2.823, 19.403], ["W", 4.072, 0.236, 20.313], ["W", 1.832, 1.529, 21.221], ["W", 4.071, 2.824, 22.151], ["W", 4.073, 0.235, 23.055], ["W", 1.831, 1.529, 23.979]], "upper_crystal": {"fills_the_heights_above_A": 24.429, "vectors_A": [[-2.2408, 3.8812, 0.0], [-4.4816, 0.0, 0.0], [-2.2408, 1.2937, 0.9148]], "atoms_A": [["W", 1.831, 1.529, 21.227]]}}, "run_times": ["r²SCAN relaxation between two leads, in our DFT code, 2 runs (37 to 38 atoms): 25 to 62 s each on 16 vCPUs (AMD EPYC).", "r²SCAN relaxation of a bicrystal and its third vector, in our DFT code, 2 runs (120 to 121 atoms): 61 to 209 s each on 32 vCPUs (AMD EPYC 9755, Intel Xeon).", "r²SCAN relaxation between two leads, in our DFT code, 2 runs (75 to 149 atoms): 100 to 354 s each on 32 vCPUs (AMD EPYC, Intel Xeon).", "r²SCAN transmission in our DFT code, 2 runs (107 to 213 atoms): 1,681 to 10,577 s each on 32 vCPUs (AMD EPYC, Intel Xeon).", "PBEsol transmission in our DFT code, 2 runs (107 to 213 atoms): 2,373 to 8,090 s each on 32 vCPUs (AMD EPYC, Intel Xeon).", "LAK transmission in our DFT code, 2 runs (107 to 213 atoms): 2,672 to 25,306 s each on 32 vCPUs (AMD EPYC).", "PBEsol+SOC transmission in our DFT code, 2 runs (107 to 213 atoms): 781 to 2,295 s each on one H100.", "r²SCAN transmission in our DFT code, 2 runs (53 to 54 atoms): 352 to 1,509 s each on 16 vCPUs (AMD EPYC 9755, Intel Xeon).", "PBEsol transmission in our DFT code, 2 runs (53 to 54 atoms): 243 to 3,372 s each on 16 vCPUs (AMD EPYC 9755, Intel Xeon).", "LAK transmission in our DFT code, 2 runs (53 to 54 atoms): 334 to 2,360 s each on 16 vCPUs (Intel Xeon).", "PBEsol+SOC transmission in our DFT code, 2 runs (53 to 54 atoms): 1,162 to 6,722 s each on 32 vCPUs (Intel Xeon).", "r²SCAN relaxation of a bicrystal and its third vector, in our DFT code, 4 runs (30 to 61 atoms): 9 to 129 s each on 16 vCPUs (AMD EPYC, Intel Xeon)."]}